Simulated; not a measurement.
{"formula": "Ti2AlN", "space_group": "P6_3/mmc", "property": "dilute substitutional solute", "of": {"solute": "La"}, "method": {"name": "r²SCAN supercell, relaxed in a fixed cell and corrected for its strain", "program": "dft", "known_error": "In pure non-magnetic metals, plain r²SCAN missed 22 measured heats of solution by 0.13 eV on average and up to 0.5, 32 changes of volume by 0.6 Å³ and up to 3.8, with transition metals' the worst, and 18 bindings with a vacancy by 0.07 eV and up to 0.2, and all three heats at saturation were 0.3 to 0.7 eV too high; no compound was checked."}, "notes": ["One atom of La took the place of one of Al or Ti or N in a supercell of 96 atoms that repeats every 10.3 Å, and the atoms were relaxed in the fixed cell. Each of three unlike sites was calculated.", "No site between the atoms was calculated. Each relaxation kept its starting symmetry, so a lower form with less would have been missed. Zero-point motion and the entropy of vibrations are left out."], "caution": "Some of these results are doubtful; see the notes after them.", "structure": {"cell": {"a": 2.976, "c": 13.622}, "sites": [["Ti", "4f", "1/3", "2/3", 0.5856], ["Al", "2c", "1/3", "2/3", 0.25], ["N", "2a", 0, 0, 0]], "relaxed_in": "r²SCAN", "starting_structure": "a calculated one from the Materials Project"}, "values": {"replaces": "Al", "heat_of_solution_from_its_element_eV": 2.21, "chemical_potential_of_the_replaced_atom_for_that_heat_from_its_element_eV": -0.78, "heat_of_solution_at_saturation_eV": 2.36, "change_of_volume_Å3_per_solute_atom": 10.2}, "ground_state": {"method": "r²SCAN", "program": "dft", "energy_above_hull_meV_per_atom": 0, "magnetic_order": "none"}, "notes_on_the_results": {"notes": ["Its heat of solution on Al is 2.21 eV, counted from double hcp La (space group P6_3/mmc). That is for the growth of the host that favours the solute most, with a chemical potential, counted from the element at 0 K, of −0.78 eV for Al, in equilibrium with solid Ti₂N from the Materials Project. It would be 2.64 eV on Ti and 8.91 eV on N, in the growth that favours each. So those differences aren't site preferences. In a growth in which the host is poorest in Al, the La prefers the site of Al to that of Ti by 0.92 eV. In a growth in which the host is poorest in Ti, the La prefers the site of Ti to that of Al by 0.06 eV. In a growth in which the host is poorest in N, the La prefers the site of Al to that of Ti by 0.85 eV. At saturation the heat on Al is 2.36 eV, with chemical potentials, counted from the elements at 0 K, of −0.15 eV for La and −0.78 eV for Al, in equilibrium with solid LaAl from the Materials Project and solid Ti₂N from the Materials Project. The higher that is, the less dissolves.", "Relaxing moves the nearest atoms: 6 Ti by 0.06 Å outwards on average; 6 Al by 0.14 Å outwards on average. By the cell's stress and the host's bulk modulus, each atom of La would swell the crystal by 10.2 Å³, or 78% of a mean atom's volume. For the fixed cell's strain, 0.03 eV has been taken off its energy there. For so large a misfit, larger cells changed the heats by up to 0.2 eV in our tests. No moment was put on the solute."]}, "run_times": {"this_property": ["Choice of a supercell: 2 s on 16 vCPUs (Intel Xeon).", "r²SCAN single point, 3 runs (8 atoms, 2,160 k-points): 15 to 16 s each on 4 vCPUs, summing to 46 s.", "r²SCAN single point, 6 runs (96 atoms): from 73 s to 6.2 min (both of those: 18 k-points, spin-polarised) on 16 vCPUs (AMD EPYC), summing to 17 min.", "r²SCAN relaxation in a fixed cell, 6 runs (96 atoms, 18 k-points): from 44 s (4 steps) to 2.1 min (9 steps) on 16 vCPUs (AMD EPYC), summing to 8.1 min.", "Together these used 6.9 vCPU-hours.", "Its runs, timed or not, include those on the perfect crystal, but not any shared ones behind its elements' energies and its competing phases."]}}